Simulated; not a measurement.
{"formula": "Mn2F5", "space_group": "C2/c", "property": "electric field gradients and quadrupole couplings", "method": {"name": "r²SCAN+U (U = 1.7 eV on Mn)", "program": "dft", "known_error": "In our tests on 74 crystals, none a known magnet or with a U, 83 quadrupole couplings lay typically 10% from the measured ones, but small ones can be far off, and in four salts with nearly degenerate d orbitals Fe's Mössbauer splittings were mostly 1.6 to 3 times too large."}, "notes": ["The gradients are for atoms at rest. Vzz is the tensor's principal value of largest size. A coupling is the size of eQVzz/h, for the isotope's tabulated quadrupole moment Q (Stone, IAEA, INDC(NDS)-0833, 2021). A site's number counts its element's sites in the structure's order.", "The gradients are those of the magnetic state, whose order, uneven filling of the orbitals or slight distortion can give a site a gradient or an asymmetry that the structure's symmetry forbids. Where it makes a site's atoms differ, the largest is given. An NQR line leaves out the hyperfine field of that order, which would split it.", "The remaining notes are on the crystal's structure and ground state.", "r²SCAN+U can choose the wrong magnetic order, or give one to a crystal that really has none."], "caution": "Some of these results are doubtful; see the notes after them.", "values": {"sites": {"Mn": {"Vzz_1e21_V_per_m2": -1.63, "asymmetry": 0.26, "Vzz_axis": "at 49° to its shortest bond (to F)", "isotope": "55Mn", "quadrupole_coupling_size_MHz": 13.0, "highest_NQR_line_MHz": 3.85}, "F1": {"Vzz_1e21_V_per_m2": -1.93, "asymmetry": 0.98}, "F2": {"Vzz_1e21_V_per_m2": 14.5, "asymmetry": 0.15}, "F3": {"Vzz_1e21_V_per_m2": -8.39, "asymmetry": 0.52}}}, "structure": {"cell": {"a": 12.408, "b": 4.779, "c": 5.298, "beta": 98.05}, "sites": [["Mn", "8f", 0.123, 0.2219, 0.1005], ["F", "4e", 0, 0.9697, 0.25], ["F", "8f", 0.0966, 0.4424, 0.3951], ["F", "8f", 0.2056, 0.0646, 0.833]], "relaxed_in": "r²SCAN+U (U = 1.7 eV on Mn)", "starting_structure": "a calculated one from the Materials Project"}, "ground_state": {"method": "r²SCAN+U", "program": "dft", "energy_above_hull_meV_per_atom": 47, "magnetic_order": "antiferromagnetic", "kind_of_order_is_decided_in_this_method": false}, "notes_on_the_results": {"notes": ["By Löwdin's projections, Mn's d orbitals hold 4.98 electrons, and dxy + dx²−y² − (dxz + dyz)/2 − dz² is −0.03, with z along the axis of Vzz. These counts move charge from anions to cations, so they compare only between sites with like neighbours, and to about 0.03 electron. A positive imbalance makes Vzz more positive, but uneven p orbitals, which aren't counted, often outweigh it.", "At F1, F2 and F3, a coarser mesh of k-points may change the gradient by up to a quarter, or by 0.04 × 10²¹ V/m² where it is small.", "Where the asymmetry is near 1, Vzz's sign and axis say little.", "The remaining notes are on the crystal's structure and ground state.", "Started from a learned potential's guess instead, DFT relaxes the crystal into another form, with space group C2/c and 12.36 Å³ per atom, which is 14 meV per atom lower.", "The crystal lies 47 meV per atom above another structure of this formula, one from our own calculations in space group P-1.", "The magnetic order is undecided, since the lowest states are too close to rank with confidence.", "The electrons with a U may settle in several states, and this is the lowest that a search found in this cell.", "The crystal comes out as a metal with its U, which suits insulators: a U favours moments, and an order of charges or orbitals that would open a gap can be missed."]}, "run_times": {"this_property": ["r²SCAN+U single point with electric field gradients, 2 runs (28 atoms, spin-polarised): 29 s (168 k-points) and 53 s (336 k-points) on 16 vCPUs (AMD EPYC).", "r²SCAN+U single point (28 atoms, 336 k-points, spin-polarised): 73 s on 16 vCPUs (AMD EPYC).", "Together these used 41 vCPU-minutes."]}}